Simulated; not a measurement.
{"formula": "BaNd2CuO5", "space_group": "P4/mbm", "property": "electric field gradients and quadrupole couplings", "method": {"name": "r²SCAN+U (U = 3 eV on Cu)", "program": "our DFT code", "known_error": "In our tests on 74 crystals, none a known magnet or with a U, 83 quadrupole couplings lay typically 10% from the measured ones, but small ones can be far off, and in four salts with nearly degenerate d orbitals Fe's Mössbauer splittings were mostly 1.6 to 3 times too large."}, "notes": ["The gradients are for atoms at rest. Vzz is the tensor's principal value of largest size. A coupling is the size of eQVzz/h, for the isotope's tabulated quadrupole moment Q (Stone, IAEA, INDC(NDS)-0833, 2021). A site's number counts its element's sites in the structure's order.", "The gradients are those of the magnetic state, whose order, uneven filling of the orbitals or slight distortion can give a site a gradient or an asymmetry that the structure's symmetry forbids. Where it makes a site's atoms differ, the largest is given. An NQR line leaves out the hyperfine field of that order, which would split it.", "Any hyperfine field from the 4f moments of Nd is left out.", "The remaining notes are on the crystal's structure and ground state.", "Nd is calculated as trivalent, with its 4f electrons held in the core, so their moment and levels are left out. Its PAW file is pslibrary's, regenerated with an added f projector that was set by agreement with VASP.", "In our tests on ten oxides and oxychlorides of divalent Cu, the gap in r²SCAN with a U missed measured ones by 0.4 eV on average, and was from 1.0 too narrow to 0.4 too wide.", "r²SCAN+U can choose the wrong magnetic order, or give one to a crystal that really has none."], "caution": "Some of these results are doubtful; see the notes after them.", "structure": {"cell": {"a": 6.718, "c": 5.834}, "sites": [["Ba", "2a", 0, 0, 0], ["Nd", "4h", 0.1722, 0.6722, 0.5], ["Cu", "2d", 0, 0.5, 0], ["O", "2b", 0, 0, 0.5], ["O", "8k", 0.3608, 0.8608, 0.2416]], "relaxed_in": "r²SCAN+U (U = 3 eV on Cu)", "starting_structure": "a measured one from the Crystallography Open Database"}, "values": {"sites": {"Ba": {"Vzz_1e21_V_per_m2": -7.5, "asymmetry": 0.0, "isotope": "137Ba", "quadrupole_coupling_size_MHz": 42.8, "highest_NQR_line_MHz": 21.4}, "Nd": {"Vzz_1e21_V_per_m2": null}, "Cu": {"Vzz_1e21_V_per_m2": 1.25, "asymmetry": 0.83, "Vzz_axis": "at right angles to c", "isotope": "63Cu", "quadrupole_coupling_size_MHz": 6.64, "highest_NQR_line_MHz": 3.68}, "O1": {"Vzz_1e21_V_per_m2": -0.44, "asymmetry": 0.0, "isotope": "17O", "quadrupole_coupling_size_MHz": 0.274, "highest_NQR_line_MHz": 0.082}, "O2": {"Vzz_1e21_V_per_m2": 3.84, "asymmetry": 0.28, "isotope": "17O", "quadrupole_coupling_size_MHz": 2.38, "highest_NQR_line_MHz": 0.702}}}, "ground_state": {"method": "r²SCAN+U", "program": "our DFT code", "energy_above_hull_meV_per_atom": 0, "magnetic_order_without_4f_moments": "ferromagnetic", "kind_of_order_is_decided_in_this_method": false}, "notes_on_the_results": {"notes": ["In 10²¹ V/m², Vzz comes out as +8.4 (asymmetry 0.26) at Nd. That isn't given as a value, since the 4f electrons are frozen as a round shell, which leaves out their own gradient.", "By Löwdin's projections, Cu's d orbitals hold 9.32 electrons, and dxy + dx²−y² − (dxz + dyz)/2 − dz² is +0.25, with z along the axis of Vzz. These counts move charge from anions to cations, so they compare only between sites with like neighbours, and to about 0.03 electron. A positive imbalance makes Vzz more positive, but uneven p orbitals, which aren't counted, often outweigh it.", "Where the asymmetry is near 1, Vzz's sign and axis say little.", "The remaining notes are on the crystal's structure and ground state.", "The magnetic order is undecided, since the lowest states are too close to rank with confidence.", "The gap depends on the order: in r²SCAN+U and on the same k-points, another state, with opposed spins and no net moment, has a gap that is 0.14 eV wider.", "The electrons with a U may settle in several states, and this is the lowest that a search found in this cell."]}, "run_times": {"this_property": ["Our DFT code, r²SCAN+U single point with electric field gradients (18 atoms, 144 k-points, spin-polarised): 73 s on 4 vCPUs (AMD EPYC).", "Our DFT code, r²SCAN+U single point (18 atoms, 144 k-points, spin-polarised): 44 s on 4 vCPUs (AMD EPYC).", "Together these used 7.8 vCPU-minutes."]}}